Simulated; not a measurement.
{"formula": "Nb8Au", "space_group": "I4/mmm", "property": "Mössbauer parameters", "of": {"nucleus": "197Au"}, "method": {"name": "r²SCAN", "program": "dft", "known_error": "Those of linear gold(I) were 11 to 38% too small, and those of square-planar gold(III) up to 1.9 mm/s off, most of all where the measured one is near zero."}, "notes": ["Spin–orbit coupling is left out, which can move the gradients at and beside Au. In our tests it moved some heavy elements' by next to nothing, and Bi's in Bi₂Se₃ by over half.", "The line was fitted to shifts from −1.47 to +2.45 mm/s, so one outside that range may be further off."], "values": {"sites": {"Au": {"isomer_shift_mm_per_s": null, "quadrupole_splitting_mm_per_s": 1.49, "Vzz_1e21_V_per_m2": 14.1, "asymmetry": 0, "Vzz_axis": "along c"}}}, "structure": {"cell": {"a": 9.737, "c": 3.404}, "sites": [["Nb", "8h", 0.3312, 0.3312, 0], ["Nb", "8i", 0.3315, 0, 0], ["Au", "2a", 0, 0, 0]], "relaxed_in": "r²SCAN", "starting_structure": "a guess, made by putting other elements into another crystal's structure, and relaxing or resizing it with learned potentials"}, "ground_state": {"method": "r²SCAN", "program": "dft", "energy_above_hull_meV_per_atom": 3, "magnetic_order": "none"}, "notes_on_the_results": {"notes": ["The parameters are for atoms at rest. Velocities are for the γ ray of 77.3 keV. The splitting has the sign of eQVzz, for the ground level's tabulated quadrupole moment Q of +547 mb (Stone, IAEA, INDC(NDS)-0833, 2021).", "At Au the isomer shift comes out as +5.28 mm/s.", "By Löwdin's projections in the DFT code, Au's d orbitals hold 9.44 electrons, and dxy + dx²−y² − (dxz + dyz)/2 − dz² is −0.05, with z along the axis of Vzz. These counts move charge from anions to cations, so they compare only between sites with like neighbours, and to about 0.03 electron. A positive imbalance makes Vzz more positive, but uneven p orbitals, which aren't counted, often outweigh it.", "The isomer shift is against a source in Pt, from the density at the nucleus by a straight line that is fitted to the measured shifts of 12 sites. It misses those by nearly a fifth of their range, so the shift isn't given as a value."]}, "run_times": {"this_property": ["r²SCAN single point with electric field gradients (9 atoms, 2,592 k-points): 62 s on 4 vCPUs (Intel Xeon).", "r²SCAN single point with electric field gradients on a coarser k-mesh as a check (9 atoms, 1,280 k-points): 33 s on 4 vCPUs (Intel Xeon).", "r²SCAN single point (9 atoms, 648 k-points): 20 s on 4 vCPUs (AMD EPYC).", "Together these used 7.7 vCPU-minutes."]}}